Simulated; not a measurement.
{"formula": "Mo2Cr4Zn3C3", "space_group": "C2/c", "property": "magnetic ground state among collinear orders", "method": {"name": "r²SCAN", "program": "dft", "known_error": "On metals of V to Ni other than oxides and halides in our tests, it told rightly whether a magnet has a net moment or is an antiferromagnet in 82 of 96, made strong magnets' net moments 14% too large on average, and gave moments to 13 of 22 that have no magnetic order. Its competing phases and elements may have used any of our builds. Put on one zero, their energies agreed within 0.13 meV per atom in nine of ten, but about one magnetic run in fifty ended in another state."}, "notes": ["The moments are spins alone, and a site's is that within a sphere whose radius is about 0.4 of its atom's shortest bond.", "A label such as Cr1 counts that element's sites, in the structure's order.", "r²SCAN puts the magnetic metals Cr, Fe and Co too low in energy beside many of their compounds, so one that has been made can seem unstable, most of all where that element is among its competing phases.", "Plain r²SCAN's moments in the antiferromagnetic metals that we tested were about right where the measured ones are large, but 1 to 2 μB too high where those are about 2 μB or less. Plain r²SCAN also gives moments, small or large, to many metals that have no magnetic order."], "caution": "Some of these results are doubtful; see the notes after them.", "values": {"magnetic_order": "antiferromagnetic", "kind_of_order_is_decided_in_this_method": true, "net_moment_μB_per_formula_unit": 0.0, "site_moments_μB": {"Cr1": [1.54, -1.54], "Cr2": [1.46, -1.46], "C2": [0.08, -0.08]}, "list_of_orders": [{"order": "the ground state's order (spins opposed in all of the Cr1–Cr2 pairs at 2.61 Å and none of the Cr2–Cr2 pairs at 2.62 Å)", "energy_meV_per_magnetic_atom": -24}, {"order": "parallel spins (1.1 μB on Cr)", "energy_meV_per_magnetic_atom": 0}, {"order": "spins opposed in half of the Cr1–Cr2 pairs at 2.61 Å and half of the Cr2–Cr2 pairs at 2.62 Å", "energy_meV_per_magnetic_atom": 5.3}]}, "structure": {"cell": {"a": 8.755, "b": 5.075, "c": 13.053, "beta": 102.94}, "sites": [["Mo", "8f", 0.0495, 0.0859, 0.9003], ["Cr", "8f", 0.1089, 0.4124, 0.0797], ["Cr", "8f", 0.2236, 0.4173, 0.4205], ["Zn", "4e", 0, 0.4871, 0.25], ["Zn", "8f", 0.2177, 0.1347, 0.2502], ["C", "4c", 0.25, 0.25, 0], ["C", "8f", 0.0833, 0.2468, 0.4995]], "relaxed_in": "r²SCAN", "starting_structure": "a calculated one from the Open Quantum Materials Database"}, "ground_state": {"method": "r²SCAN", "program": "dft", "energy_above_hull_meV_per_atom": 88}, "notes_on_the_results": {"notes": ["By their coarse meshes of k-points, the list's energies can be several meV off.", "Spins are opposed in all of the Cr1–Cr1 pairs at 2.64 Å and in all of the Cr1–Cr2 pairs at 2.65 Å.", "This is the lowest state found from 59 collinear starts. The list's distances and energies, per Cr, are from rougher runs with fewer k-points, on the structure relaxed from parallel spins. With the two compared states relaxed and with the full k-points, this state lies 35 meV per Cr below parallel spins. The list leaves out further states, from +8.2 up."]}}